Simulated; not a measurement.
{"formula": "NaAcF4", "space_group": "P4/mmm", "property": "relaxed structure and formation energy", "method": {"name": "r²SCAN", "program": "dft", "known_error": "On oxides and halides in our tests, it missed measured formation enthalpies by 0.07 eV per atom and volumes by 1% on average."}, "notes": ["A learned potential took the relaxation's first steps, and DFT finished it. No distortion of lower symmetry was looked for, except any that an order of spins or orbitals brings, so the crystal may be unstable against one.", "The values with spin–orbit coupling rest on a further run, with no atom moved. All the others leave it out.", "The hull is built from a list of measured and predicted phases of these elements, in the same method. Most of those were relaxed by a learned potential and then loosely by DFT, which in a few left the potential's cell as it was.", "The formation energy is relative to bcc Na, fcc Ac and F₂ molecules.", "Actinium has no stable isotope, so this crystal is radioactive.", "The gap of a halide in r²SCAN is typically 25 to 35% too narrow, by our tests."], "values": {"formation_energy_eV_per_atom": -3.971, "energy_above_hull_meV_per_atom": 65, "cohesive_energy_eV_per_atom": 5.32, "band_gap_eV": 7.08, "gap_is_direct": false, "least_direct_gap_eV": 7.28, "density_g_per_cm3": 5.57, "volume_Å3_per_atom": 16.21, "magnetic_order": "none", "formation_energy_with_spin_orbit_eV_per_atom": -3.968, "band_gap_with_spin_orbit_eV": 6.98, "least_direct_gap_with_spin_orbit_eV": 7.18, "dimensions_of_bonding": 3, "is_polar": false, "nearest_neighbours_Å": {"Ac–F": 2.5, "Na–F": 2.52}, "neighbours": {"Na": "8 F at 2.52 Å [NaF₈ cube]", "Ac": "8 F at 2.50 Å [AcF₈ cube]", "F": "2 Ac at 2.50 Å and 2 Na at 2.52 Å"}, "lowest_mixture_of_other_formulas": [{"formula": "AcF3", "space_group": "P6_3cm", "share_of_atoms": 0.667, "formation_energy_eV_per_atom": -4.577, "structure_is_by_analogy": true}, {"formula": "NaF", "space_group": "Fm-3m", "share_of_atoms": 0.333, "formation_energy_eV_per_atom": -2.951, "structure_is_from": "the Materials Project"}], "energy_above_that_mixture_meV_per_atom": 65}, "structure": {"cell": {"a": 4.149, "c": 5.65}, "sites": [["Na", "1a", 0, 0, 0], ["Ac", "1d", 0.5, 0.5, 0.5], ["F", "4i", 0, 0.5, 0.2529]], "relaxed_in": "r²SCAN", "before_relaxation": {"source": "a calculated one from the Alexandria database", "space_group": "P4/mmm", "cell": {"a": 4.178, "c": 5.735}, "sites": [["Na", "1a", 0, 0, 0], ["Ac", "1d", 0.5, 0.5, 0.5], ["F", "4i", 0, 0.5, 0.2563]]}}, "notes_on_the_results": {"notes": ["Through its 8 F, Na shares edges with 4 Na and 8 Ac. Through its 8 F, Ac shares edges with 8 Na and 4 Ac.", "Another structure of this formula, one built by analogy with a form of NaYF₄, in space group P3, lies 32 meV per atom below the crystal. That structure has a formation energy of −4.002 eV per atom and 14.9 Å³ per atom, and is listed with 18 atoms in its primitive cell. On its own mesh of k-points, that structure's gap is 7.7 eV in r²SCAN.", "No moments survive from a start with parallel spins.", "The band gap is indirect, from X to Γ. The least direct gap lies at Γ."]}, "run_times": {"relaxation_and_ground_state": ["The learned potential PET-MAD, first guess at the structure, which DFT may not use (6 atoms): 9 s on 4 vCPUs (Intel Xeon).", "r²SCAN single point, 3 runs (6 atoms): from 6 s (64 k-points) to 19 s (96 k-points, spin-polarised) on 4 vCPUs (Intel Xeon), summing to 36 s.", "r²SCAN relaxation (6 atoms, 96 k-points, 6 steps): 23 s on 4 vCPUs (Intel Xeon).", "r²SCAN single point with band energies, 3 runs (6 atoms, 96 k-points): from 4 s (bands at 14 k-points) to 9 s (bands at 79 k-points) on 4 vCPUs (Intel Xeon), summing to 20 s.", "r²SCAN+SOC single point with band energies (6 atoms, 64 k-points, bands at 11 k-points): 34 s on 4 vCPUs (Intel Xeon).", "Together these used 8.1 vCPU-minutes."]}}